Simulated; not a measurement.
{"material": "amorphous Si₀.₈Ta₀.₂O₂.₁ on InAs", "family": "amorphous insulators on silicon, germanium and other cubic channels", "design": {"channel": "InAs", "host": "Si", "guest": "Ta", "share": 0.2, "nitrogen": 0}, "what": "one periodic stack of amorphous Si₀.₈Ta₀.₂O₂.₁ and InAs(001), with two interfaces", "formula": "In48Ta10As40O117Si40", "method": "A stack is periodic, with two abrupt interfaces on InAs(001), and has no native oxide, interlayer, hydrogen or fixed charge. Both of the channel's faces end in In. The insulator has just enough extra anions to take the electrons of the faces' cut bonds. The insulator was melted and quenched between the faces by the learned potential PET-MAD, with every mass set to 25 u, under restraints that keep the channel whole, its back bonds free of anions, the anions apart and the film unpolarised. Then r²SCAN relaxed it for up to about eight steps at one k-point, with the channel's inner planes held, and lined up the two sides by the potentials at their atoms. The insulator's edges are medians over 6 cells of the glass alone, which PET-MAD quenched and r²SCAN relaxed. They are from PBE0 with 1/ε∞ of exact exchange, in one snapshot of PET-MAD's zero-point and 300 K vibrations. The channel's edges are HSE06's at r²SCAN's lattice, with the valence edge raised as spin–orbit coupling raises r²SCAN's. The code is our DFT code, but for the channel's lattice and spin–orbit shift and the glass's ε∞, which are VASP's.", "check_against_measurements": {"summary": "This method failed its check, against internal photoemission from one group on 12 channels and photoemission from seven groups on silicon. Between channels, a change in the insulator's conduction edge over the channel's valence edge was 0.68 eV off (root mean square), where 0.5 was allowed and predicting no change gives 0.70. A change of insulator was 0.69 eV off for electrons, against 0.64, and 0.87 for holes, against 0.92. Without silica, both were about twice as far off as predicting no change. Against internal photoemission, the conduction edges of insulators other than silica lay 0.5 eV too low on silicon, on average, and 0.5 eV too high on germanium. Barriers for holes were 0.7 eV too high on average, and Al₂O₃'s and HfO₂'s on silicon 0.9 to 2.3 eV too high. Nine of the alloy channels weren't compared, SiGe among them. The channel's gap, which the barrier for electrons subtracts, is unchecked, as are the density, the permittivity and the bonds.", "properties": {}}, "caveats": ["The potential feels no long-range field, and it sets where the ions near the interface end up, and so the interface's dipole. Melting eight pairs again in r²SCAN moved their mean barriers by up to 0.7 eV, and the standard errors leave that out.", "A stack has a gap if r²SCAN gives it over 0.3 eV at its one k-point. The others are averaged in, and the mean is unsound if they are the majority.", "By our own rule, a cell is partly crystallised if its cations' strongest Bragg peak is over half a perfect crystal's. Glassy ones have 0.15 to 0.4 of it, and some lie between.", "The hybrid's gaps of these glasses can miss those of real films by about 2 eV either way. Silica's is 9.9 eV against a measured 8.9 (Afanas'ev and Stesmans, 2000)."], "this_stack": {"electron_barrier_ev": 4.005, "hole_barrier_ev": 4.008, "r2scan_gap_at_one_k_point_ev": 1.062}, "mean_of_all_stacks": {"electron_barrier_ev": 4.225, "hole_barrier_ev": 3.783, "percent_with_a_gap": 100.0}, "partly_crystallised": false, "strongest_bragg_peak_of_the_cations": 0.17, "mean_atom_of_the_channel_faces": {"bonds_to_insulator_anions": 2.312, "bonds_to_insulator_cations": 0.188, "bonds_along_the_face": 0.0, "share_with_under_four_bonds": 0.0}, "largest_force_left_ev_angstrom": 0.037, "quench_ps": 13.8, "structure_from_learned_potential": {"lattice_angstrom": [[12.219, 0.0, 0.0], [0.0, 12.219, 0.0], [0.0, 0.0, 33.44]], "sites_fractional": [["In", 0.991, 0.0197, 0.4646], ["In", 0.2203, 0.2374, 0.4543], ["In", 0.9718, 0.5317, 0.4633], ["In", 0.2221, 0.7392, 0.4491], ["In", 0.5511, 0.0074, 0.4603], ["In", 0.797, 0.2818, 0.4563], ["In", 0.5046, 0.5394, 0.4651], ["In", 0.7383, 0.7171, 0.444], ["As", 0.1161, 0.3911, 0.4137], ["As", 0.3818, 0.1161, 0.4195], ["As", 0.1204, 0.8935, 0.4092], ["As", 0.3711, 0.6207, 0.409], ["As", 0.6284, 0.3908, 0.4223], ["As", 0.8861, 0.1347, 0.408], ["As", 0.6349, 0.8765, 0.4064], ["As", 0.8825, 0.6195, 0.3998], ["In", 0.0103, 0.2605, 0.3647], ["In", 0.2592, 0.0035, 0.3659], ["In", 0.0108, 0.7618, 0.3628], ["In", 0.2474, 0.4936, 0.3648], ["In", 0.4993, 0.2511, 0.3708], ["In", 0.7588, 0.0083, 0.364], ["In", 0.4974, 0.7497, 0.365], ["In", 0.7418, 0.4921, 0.3639], ["As", 0.125, 0.125, 0.3197], ["As", 0.375, 0.375, 0.3197], ["As", 0.125, 0.625, 0.3197], ["As", 0.375, 0.875, 0.3197], ["As", 0.625, 0.125, 0.3197], ["As", 0.875, 0.375, 0.3197], ["As", 0.625, 0.625, 0.3197], ["As", 0.875, 0.875, 0.3197], ["In", 0.0, 0.0, 0.274], ["In", 0.25, 0.25, 0.274], ["In", 0.0, 0.5, 0.274], ["In", 0.25, 0.75, 0.274], ["In", 0.5, 0.0, 0.274], ["In", 0.75, 0.25, 0.274], ["In", 0.5, 0.5, 0.274], ["In", 0.75, 0.75, 0.274], ["As", 0.125, 0.375, 0.2284], ["As", 0.375, 0.125, 0.2284], ["As", 0.125, 0.875, 0.2284], ["As", 0.375, 0.625, 0.2284], ["As", 0.625, 0.375, 0.2284], ["As", 0.875, 0.125, 0.2284], ["As", 0.625, 0.875, 0.2284], ["As", 0.875, 0.625, 0.2284], ["In", 0.0, 0.25, 0.1827], ["In", 0.25, 0.0, 0.1827], ["In", 0.0, 0.75, 0.1827], ["In", 0.25, 0.5, 0.1827], ["In", 0.5, 0.25, 0.1827], ["In", 0.75, 0.0, 0.1827], ["In", 0.5, 0.75, 0.1827], ["In", 0.75, 0.5, 0.1827], ["As", 0.125, 0.125, 0.137], ["As", 0.375, 0.375, 0.137], ["As", 0.125, 0.625, 0.137], ["As", 0.375, 0.875, 0.137], ["As", 0.625, 0.125, 0.137], ["As", 0.875, 0.375, 0.137], ["As", 0.625, 0.625, 0.137], ["As", 0.875, 0.875, 0.137], ["In", 0.978, 0.0198, 0.0943], ["In", 0.2496, 0.2516, 0.0959], ["In", 0.9936, 0.5098, 0.0919], ["In", 0.2473, 0.7506, 0.0911], ["In", 0.5078, 0.997, 0.0891], ["In", 0.7483, 0.2485, 0.0938], ["In", 0.4832, 0.519, 0.0916], ["In", 0.7471, 0.7559, 0.0908], ["As", 0.1303, 0.3821, 0.0524], ["As", 0.3726, 0.1332, 0.0502], ["As", 0.1101, 0.8919, 0.0556], ["As", 0.3623, 0.6337, 0.0396], ["As", 0.6373, 0.3992, 0.0562], ["As", 0.8479, 0.12, 0.0429], ["As", 0.6515, 0.8887, 0.04], ["As", 0.8771, 0.6389, 0.0437], ["In", 0.9809, 0.2682, 0.018], ["In", 0.2023, 0.044, 0.0141], ["In", 0.0147, 0.7645, 0.0034], ["In", 0.2437, 0.4728, 0.9939], ["In", 0.501, 0.2837, 0.0184], ["In", 0.7964, 0.9671, 0.9717], ["In", 0.4883, 0.8029, 0.0018], ["In", 0.7498, 0.5083, 0.0011], ["Ta", 0.9401, 0.5011, 0.5956], ["O", 0.2515, 0.5022, 0.7594], ["Si", 0.1572, 0.6667, 0.5774], ["O", 0.0464, 0.949, 0.706], ["Ta", 0.4006, 0.3058, 0.8409], ["O", 0.9307, 0.3747, 0.4859], ["O", 0.7033, 0.2561, 0.6061], ["O", 0.3287, 0.9008, 0.5829], ["O", 0.9818, 0.6007, 0.8486], ["O", 0.9304, 0.4663, 0.9086], ["O", 0.3318, 0.7165, 0.4957], ["O", 0.6547, 0.7142, 0.9379], ["Si", 0.1186, 0.7998, 0.7946], ["Si", 0.3873, 0.0188, 0.9493], ["O", 0.1784, 0.6597, 0.7925], ["O", 0.3643, 0.1577, 0.841], ["O", 0.5166, 0.8739, 0.6232], ["Si", 0.4414, 0.6059, 0.6611], ["Si", 0.5887, 0.7734, 0.5196], ["Ta", 0.4619, 0.4139, 0.5906], ["Si", 0.9875, 0.8338, 0.717], ["O", 0.5463, 0.8257, 0.8826], ["O", 0.6473, 0.3072, 0.742], ["Si", 0.2878, 0.0578, 0.8242], ["Si", 0.921, 0.9308, 0.8285], ["Si", 0.7692, 0.0867, 0.5087], ["O", 0.6188, 0.4471, 0.595], ["O", 0.5975, 0.0786, 0.6307], ["Si", 0.6657, 0.8109, 0.9042], ["O", 0.0715, 0.899, 0.4949], ["O", 0.2474, 0.3423, 0.688], ["Si", 0.9004, 0.5032, 0.8632], ["Si", 0.1993, 0.8542, 0.9426], ["O", 0.8719, 0.8622, 0.7348], ["Si", 0.5571, 0.6219, 0.9417], ["O", 0.3624, 0.3554, 0.9742], ["O", 0.4209, 0.9323, 0.7535], ["O", 0.9005, 0.4309, 0.987], ["Si", 0.1334, 0.1336, 0.6036], ["Ta", 0.1326, 0.5896, 0.7429], ["O", 0.373, 0.7178, 0.6491], ["Si", 0.9847, 0.837, 0.9139], ["O", 0.7775, 0.5471, 0.8595], ["O", 0.822, 0.4379, 0.6248], ["O", 0.8074, 0.9048, 0.8075], ["O", 0.2631, 0.9647, 0.9609], ["O", 0.4043, 0.4943, 0.836], ["O", 0.7768, 0.6919, 0.7974], ["O", 0.4471, 0.539, 0.525], ["O", 0.7047, 0.9219, 0.9244], ["Si", 0.1382, 0.0272, 0.6864], ["O", 0.1216, 0.0349, 0.6375], ["Si", 0.0707, 0.6666, 0.6578], ["Si", 0.5273, 0.2579, 0.7504], ["O", 0.5374, 0.9745, 0.6928], ["O", 0.0646, 0.1417, 0.9009], ["Si", 0.3339, 0.6122, 0.5243], ["Si", 0.4804, 0.5979, 0.854], ["O", 0.0581, 0.7488, 0.7495], ["O", 0.8973, 0.0819, 0.9469], ["Si", 0.7026, 0.3812, 0.6233], ["O", 0.416, 0.9772, 0.9058], ["O", 0.516, 0.2803, 0.5666], ["O", 0.065, 0.6817, 0.4784], ["Ta", 0.0019, 0.2634, 0.5269], ["O", 0.2478, 0.1059, 0.5803], ["O", 0.1213, 0.7755, 0.844], ["Si", 0.0573, 0.1241, 0.8532], ["O", 0.5245, 0.1258, 0.7497], ["O", 0.5664, 0.8965, 0.5063], ["O", 0.0048, 0.5102, 0.7354], ["Si", 0.4229, 0.2692, 0.9427], ["O", 0.1348, 0.3426, 0.5271], ["O", 0.169, 0.767, 0.9765], ["O", 0.7481, 0.7179, 0.7126], ["Si", 0.3749, 0.3779, 0.6847], ["O", 0.8198, 0.6208, 0.4906], ["O", 0.1343, 0.1547, 0.7012], ["O", 0.6093, 0.5278, 0.9695], ["O", 0.2629, 0.3537, 0.8295], ["O", 0.6746, 0.1229, 0.4763], ["O", 0.3605, 0.1498, 0.9467], ["O", 0.8504, 0.1969, 0.5128], ["O", 0.9563, 0.3692, 0.5684], ["Ta", 0.2402, 0.5121, 0.819], ["Si", 0.2568, 0.3954, 0.5242], ["O", 0.3842, 0.5108, 0.6883], ["Ta", 0.3964, 0.846, 0.8738], ["O", 0.9996, 0.5613, 0.6447], ["O", 0.0358, 0.712, 0.9102], ["O", 0.91, 0.3965, 0.8347], ["Si", 0.0079, 0.1492, 0.9436], ["O", 0.17, 0.0585, 0.8445], ["Si", 0.5335, 0.9935, 0.7404], ["O", 0.281, 0.8059, 0.9089], ["O", 0.0731, 0.1695, 0.4851], ["O", 0.0859, 0.1345, 0.9836], ["O", 0.0802, 0.5608, 0.5721], ["Si", 0.0841, 0.6669, 0.8678], ["O", 0.0217, 0.8928, 0.7993], ["O", 0.4941, 0.2983, 0.7963], ["Si", 0.9858, 0.4199, 0.949], ["O", 0.5942, 0.6167, 0.8313], ["O", 0.993, 0.7579, 0.6772], ["O", 0.5434, 0.2519, 0.9606], ["O", 0.4614, 0.9689, 0.9842], ["O", 0.2515, 0.9761, 0.7049], ["O", 0.8309, 0.3931, 0.7155], ["O", 0.3971, 0.7011, 0.8488], ["O", 0.5927, 0.6873, 0.4807], ["Si", 0.0129, 0.3481, 0.8102], ["O", 0.239, 0.5245, 0.5112], ["O", 0.7028, 0.079, 0.5511], ["O", 0.5013, 0.74, 0.5554], ["O", 0.4265, 0.3141, 0.8965], ["O", 0.8492, 0.5997, 0.5685], ["Si", 0.6989, 0.4045, 0.7145], ["O", 0.2943, 0.6558, 0.5705], ["O", 0.0621, 0.2431, 0.8323], ["O", 0.3487, 0.9416, 0.8337], ["O", 0.9145, 0.8353, 0.9564], ["O", 0.4647, 0.0718, 0.5665], ["O", 0.3224, 0.3264, 0.4914], ["Ta", 0.6008, 0.1555, 0.582], ["Si", 0.2914, 0.9561, 0.7508], ["Ta", 0.7394, 0.8143, 0.7621], ["O", 0.659, 0.5214, 0.7313], ["O", 0.9203, 0.7732, 0.5308], ["O", 0.1644, 0.6304, 0.691], ["O", 0.8444, 0.9869, 0.4958], ["Si", 0.1399, 0.2704, 0.6773], ["Si", 0.5096, 0.9911, 0.6475], ["O", 0.128, 0.7627, 0.5473], ["O", 0.099, 0.4507, 0.8088], ["O", 0.5519, 0.6459, 0.6823], ["O", 0.1435, 0.7143, 0.6219], ["Si", 0.7211, 0.6536, 0.8384], ["O", 0.0311, 0.3399, 0.6887], ["O", 0.5119, 0.5689, 0.8998], ["O", 0.595, 0.7287, 0.7568], ["O", 0.2236, 0.8607, 0.7737], ["O", 0.4406, 0.3132, 0.7194], ["O", 0.0918, 0.9123, 0.9235], ["Si", 0.958, 0.3868, 0.725], ["O", 0.7373, 0.7543, 0.8695], ["O", 0.6575, 0.383, 0.6692], ["O", 0.425, 0.3486, 0.6401], ["O", 0.9805, 0.3155, 0.7649], ["O", 0.6413, 0.9403, 0.7591], ["O", 0.4529, 0.5586, 0.6159], ["O", 0.142, 0.2462, 0.6297], ["O", 0.0408, 0.1575, 0.5695], ["O", 0.3184, 0.3994, 0.5674], ["O", 0.7092, 0.7532, 0.5401], ["Ta", 0.4135, 0.7816, 0.5989], ["Si", 0.3556, 0.0344, 0.5898], ["Si", 0.6356, 0.6511, 0.7206], ["O", 0.4541, 0.6918, 0.9583], ["O", 0.2742, 0.0694, 0.7764], ["Si", 0.8214, 0.6867, 0.533], ["O", 0.1062, 0.4686, 0.9565], ["O", 0.9863, 0.2834, 0.9497], ["O", 0.1878, 0.5798, 0.8668], ["Si", 0.0413, 0.7817, 0.5116], ["O", 0.3877, 0.0394, 0.6375], ["O", 0.9502, 0.0599, 0.8381], ["O", 0.9257, 0.8759, 0.874]]}, "structure_after_r2scan": {"lattice_angstrom": [[12.219, 0.0, 0.0], [0.0, 12.219, 0.0], [0.0, 0.0, 33.44]], "sites_fractional": [["In", 0.9934, 0.0047, 0.4619], ["In", 0.2211, 0.2242, 0.4512], ["In", 0.9728, 0.5181, 0.4633], ["In", 0.2186, 0.7323, 0.4485], ["In", 0.5514, 0.9966, 0.4608], ["In", 0.7961, 0.2698, 0.4559], ["In", 0.5052, 0.5305, 0.4608], ["In", 0.7426, 0.7113, 0.4444], ["As", 0.1174, 0.3852, 0.4142], ["As", 0.384, 0.1075, 0.4184], ["As", 0.1216, 0.8876, 0.4085], ["As", 0.3699, 0.6192, 0.4075], ["As", 0.629, 0.3816, 0.4212], ["As", 0.8876, 0.1285, 0.4072], ["As", 0.6379, 0.8704, 0.4064], ["As", 0.8844, 0.6129, 0.4001], ["In", 0.0079, 0.2593, 0.3647], ["In", 0.2574, 0.0018, 0.3652], ["In", 0.0073, 0.7582, 0.3629], ["In", 0.245, 0.4915, 0.3647], ["In", 0.4986, 0.2482, 0.3707], ["In", 0.757, 0.0069, 0.3642], ["In", 0.4971, 0.7493, 0.3649], ["In", 0.7404, 0.4899, 0.3641], ["As", 0.125, 0.125, 0.3197], ["As", 0.375, 0.375, 0.3197], ["As", 0.125, 0.625, 0.3197], ["As", 0.375, 0.875, 0.3197], ["As", 0.625, 0.125, 0.3197], ["As", 0.875, 0.375, 0.3197], ["As", 0.625, 0.625, 0.3197], ["As", 0.875, 0.875, 0.3197], ["In", 0.0, 0.0, 0.274], ["In", 0.25, 0.25, 0.274], ["In", 0.0, 0.5, 0.274], ["In", 0.25, 0.75, 0.274], ["In", 0.5, 0.0, 0.274], ["In", 0.75, 0.25, 0.274], ["In", 0.5, 0.5, 0.274], ["In", 0.75, 0.75, 0.274], ["As", 0.125, 0.375, 0.2284], ["As", 0.375, 0.125, 0.2284], ["As", 0.125, 0.875, 0.2284], ["As", 0.375, 0.625, 0.2284], ["As", 0.625, 0.375, 0.2284], ["As", 0.875, 0.125, 0.2284], ["As", 0.625, 0.875, 0.2284], ["As", 0.875, 0.625, 0.2284], ["In", 0.0, 0.25, 0.1827], ["In", 0.25, 0.0, 0.1827], ["In", 0.0, 0.75, 0.1827], ["In", 0.25, 0.5, 0.1827], ["In", 0.5, 0.25, 0.1827], ["In", 0.75, 0.0, 0.1827], ["In", 0.5, 0.75, 0.1827], ["In", 0.75, 0.5, 0.1827], ["As", 0.125, 0.125, 0.137], ["As", 0.375, 0.375, 0.137], ["As", 0.125, 0.625, 0.137], ["As", 0.375, 0.875, 0.137], ["As", 0.625, 0.125, 0.137], ["As", 0.875, 0.375, 0.137], ["As", 0.625, 0.625, 0.137], ["As", 0.875, 0.875, 0.137], ["In", 0.9788, 0.0185, 0.0937], ["In", 0.2527, 0.2483, 0.095], ["In", 0.9971, 0.5051, 0.0916], ["In", 0.2473, 0.7497, 0.0904], ["In", 0.5084, 0.9956, 0.0879], ["In", 0.7514, 0.2459, 0.0938], ["In", 0.4829, 0.5183, 0.0911], ["In", 0.7495, 0.7543, 0.0898], ["As", 0.1273, 0.3726, 0.0505], ["As", 0.3716, 0.1284, 0.0476], ["As", 0.1094, 0.8893, 0.054], ["As", 0.353, 0.6222, 0.0385], ["As", 0.634, 0.3932, 0.0562], ["As", 0.8412, 0.1109, 0.043], ["As", 0.6492, 0.8803, 0.0365], ["As", 0.8762, 0.6296, 0.0435], ["In", 0.9755, 0.2559, 0.0174], ["In", 0.2017, 0.0383, 0.0105], ["In", 0.0119, 0.7567, 0.0039], ["In", 0.2355, 0.4492, 0.9886], ["In", 0.5019, 0.2786, 0.0156], ["In", 0.7859, 0.9366, 0.9683], ["In", 0.4807, 0.779, 0.003], ["In", 0.7501, 0.4955, 0.0011], ["Ta", 0.9387, 0.4784, 0.5931], ["O", 0.2476, 0.4738, 0.758], ["Si", 0.1549, 0.6457, 0.5748], ["O", 0.043, 0.9164, 0.7025], ["Ta", 0.3984, 0.2758, 0.8387], ["O", 0.9311, 0.3578, 0.485], ["O", 0.7023, 0.2286, 0.6042], ["O", 0.3269, 0.8753, 0.5825], ["O", 0.9763, 0.5731, 0.847], ["O", 0.9135, 0.4528, 0.9093], ["O", 0.3246, 0.7073, 0.4953], ["O", 0.659, 0.6867, 0.9332], ["Si", 0.117, 0.7667, 0.7928], ["Si", 0.3827, 0.9941, 0.9478], ["O", 0.1711, 0.6281, 0.7912], ["O", 0.3601, 0.128, 0.8375], ["O", 0.5142, 0.8435, 0.6227], ["Si", 0.4356, 0.5753, 0.6594], ["Si", 0.5891, 0.7575, 0.5185], ["Ta", 0.4574, 0.3794, 0.591], ["Si", 0.9844, 0.8017, 0.7143], ["O", 0.5419, 0.7989, 0.88], ["O", 0.6438, 0.2778, 0.7383], ["Si", 0.2815, 0.0274, 0.823], ["Si", 0.9189, 0.8968, 0.8264], ["Si", 0.7718, 0.0686, 0.5058], ["O", 0.6131, 0.4171, 0.5916], ["O", 0.6032, 0.0444, 0.6282], ["Si", 0.6636, 0.7831, 0.8994], ["O", 0.0697, 0.8881, 0.4959], ["O", 0.2406, 0.3125, 0.6888], ["Si", 0.8932, 0.4776, 0.8623], ["Si", 0.1947, 0.8327, 0.9414], ["O", 0.8682, 0.8309, 0.7315], ["Si", 0.5585, 0.5992, 0.9397], ["O", 0.3585, 0.3354, 0.9704], ["O", 0.4171, 0.9055, 0.7514], ["O", 0.9, 0.4147, 0.9874], ["Si", 0.1346, 0.1081, 0.602], ["Ta", 0.1287, 0.5603, 0.7407], ["O", 0.3684, 0.6869, 0.6469], ["Si", 0.9817, 0.8066, 0.9119], ["O", 0.7701, 0.5168, 0.8546], ["O", 0.8173, 0.414, 0.6203], ["O", 0.8058, 0.8712, 0.8046], ["O", 0.2555, 0.9464, 0.9584], ["O", 0.3986, 0.4652, 0.8351], ["O", 0.7703, 0.658, 0.7927], ["O", 0.4439, 0.5275, 0.5188], ["O", 0.7063, 0.895, 0.9178], ["Si", 0.1353, 0.9961, 0.684], ["O", 0.1211, 0.0071, 0.6351], ["Si", 0.071, 0.636, 0.6558], ["Si", 0.5246, 0.2294, 0.7489], ["O", 0.538, 0.9473, 0.6915], ["O", 0.0494, 0.1158, 0.8997], ["Si", 0.3309, 0.5972, 0.5205], ["Si", 0.4742, 0.5692, 0.853], ["O", 0.0551, 0.718, 0.7467], ["O", 0.8896, 0.0564, 0.9495], ["Si", 0.6995, 0.3549, 0.6202], ["O", 0.4123, 0.9511, 0.9044], ["O", 0.5107, 0.2459, 0.5672], ["O", 0.0629, 0.6732, 0.4771], ["Ta", 0.0062, 0.2428, 0.525], ["O", 0.2514, 0.0824, 0.5799], ["O", 0.1207, 0.7452, 0.8425], ["Si", 0.0513, 0.0929, 0.8524], ["O", 0.5219, 0.0973, 0.7481], ["O", 0.5673, 0.881, 0.5055], ["O", 0.0011, 0.4804, 0.7336], ["Si", 0.421, 0.2453, 0.9409], ["O", 0.1385, 0.3242, 0.5245], ["O", 0.1641, 0.7482, 0.9761], ["O", 0.7428, 0.6885, 0.7092], ["Si", 0.3678, 0.3478, 0.6845], ["O", 0.8217, 0.6063, 0.4901], ["O", 0.1296, 0.1222, 0.6998], ["O", 0.61, 0.5062, 0.9682], ["O", 0.2604, 0.3225, 0.8269], ["O", 0.6753, 0.114, 0.4755], ["O", 0.3594, 0.1258, 0.9455], ["O", 0.8558, 0.1754, 0.5114], ["O", 0.9607, 0.3465, 0.5668], ["Ta", 0.235, 0.4798, 0.8176], ["Si", 0.2585, 0.3804, 0.5202], ["O", 0.3787, 0.4807, 0.687], ["Ta", 0.3915, 0.8185, 0.8731], ["O", 0.003, 0.5289, 0.6422], ["O", 0.0344, 0.6823, 0.909], ["O", 0.9098, 0.3646, 0.8378], ["Si", 0.9948, 0.1303, 0.9428], ["O", 0.1666, 0.03, 0.8457], ["Si", 0.5307, 0.9654, 0.739], ["O", 0.2778, 0.7804, 0.9091], ["O", 0.0761, 0.1544, 0.4819], ["O", 0.0802, 0.1268, 0.9812], ["O", 0.0756, 0.5422, 0.5679], ["Si", 0.0806, 0.6371, 0.8664], ["O", 0.0195, 0.8591, 0.7972], ["O", 0.4938, 0.2703, 0.7945], ["Si", 0.975, 0.3976, 0.9469], ["O", 0.5851, 0.5864, 0.8279], ["O", 0.9894, 0.7246, 0.6747], ["O", 0.5418, 0.2324, 0.959], ["O", 0.4532, 0.943, 0.9833], ["O", 0.2481, 0.9448, 0.7028], ["O", 0.826, 0.3671, 0.7124], ["O", 0.3901, 0.672, 0.8487], ["O", 0.5942, 0.6757, 0.4786], ["Si", 0.0068, 0.3171, 0.8102], ["O", 0.2361, 0.5088, 0.5075], ["O", 0.7066, 0.0536, 0.5483], ["O", 0.5008, 0.7201, 0.5535], ["O", 0.4244, 0.2838, 0.8941], ["O", 0.8488, 0.5818, 0.5676], ["Si", 0.6941, 0.3769, 0.7116], ["O", 0.2918, 0.6329, 0.5679], ["O", 0.0575, 0.2089, 0.8293], ["O", 0.3429, 0.9115, 0.8321], ["O", 0.9108, 0.8093, 0.954], ["O", 0.4667, 0.0401, 0.5647], ["O", 0.325, 0.3139, 0.4871], ["Ta", 0.6031, 0.1243, 0.5803], ["Si", 0.2867, 0.9249, 0.749], ["Ta", 0.7357, 0.7846, 0.7592], ["O", 0.6531, 0.4927, 0.7289], ["O", 0.9193, 0.759, 0.5309], ["O", 0.1639, 0.5999, 0.6889], ["O", 0.8405, 0.9682, 0.489], ["Si", 0.1346, 0.2394, 0.6771], ["Si", 0.5119, 0.9618, 0.646], ["O", 0.1269, 0.7471, 0.5471], ["O", 0.0945, 0.4176, 0.8075], ["O", 0.5465, 0.6161, 0.68], ["O", 0.1427, 0.6872, 0.6203], ["Si", 0.7127, 0.6224, 0.8339], ["O", 0.0249, 0.3062, 0.6891], ["O", 0.5104, 0.543, 0.8985], ["O", 0.59, 0.7013, 0.7538], ["O", 0.2218, 0.8262, 0.7711], ["O", 0.4357, 0.2831, 0.7184], ["O", 0.087, 0.8851, 0.9204], ["Si", 0.9513, 0.3577, 0.7244], ["O", 0.7291, 0.7258, 0.8633], ["O", 0.6538, 0.3581, 0.666], ["O", 0.415, 0.315, 0.6398], ["O", 0.9655, 0.2894, 0.7654], ["O", 0.6383, 0.9117, 0.7576], ["O", 0.4486, 0.5251, 0.6149], ["O", 0.1396, 0.2186, 0.6293], ["O", 0.0461, 0.1348, 0.5667], ["O", 0.3217, 0.3811, 0.5632], ["O", 0.7088, 0.7363, 0.5394], ["Ta", 0.4104, 0.7544, 0.5972], ["Si", 0.3572, 0.0078, 0.5889], ["Si", 0.6306, 0.6222, 0.7179], ["O", 0.4591, 0.6733, 0.9562], ["O", 0.2633, 0.0357, 0.7752], ["Si", 0.8219, 0.6706, 0.5327], ["O", 0.1, 0.4364, 0.9512], ["O", 0.9635, 0.2623, 0.946], ["O", 0.1822, 0.5479, 0.8653], ["Si", 0.0401, 0.7699, 0.5117], ["O", 0.3916, 0.0143, 0.6363], ["O", 0.9471, 0.0256, 0.8363], ["O", 0.9221, 0.8401, 0.8714]]}, "definitions": "The barrier for holes is the channel's valence edge less the insulator's, and that for electrons is the insulator's conduction edge less the channel's. By our own rule, the glass's valence edge passes over one filled level for every 20 anions, which in oxides usually puts it 0.2 to 0.7 eV under the highest, and with nitrogen can put it further. Its conduction edge passes over up to as many empty levels that are spread over fewer than ten atoms.", "run_times": ["r²SCAN and HSE06 on the channel's crystal in our DFT code (8 atoms): 52 s on 16 vCPUs (AMD EPYC).", "melt, quench and vibrations of the glass with PET-MAD, 6 runs (124 atoms): 1,035 to 2,204 s each on 4 vCPUs (AMD EPYC, Intel Xeon).", "r²SCAN relaxation of the glass in our DFT code, 6 runs (124 atoms): 179 to 843 s each on 16 vCPUs (AMD EPYC).", "levels of the glass in our DFT code, once with HSE06 and twice with dielectric-dependent PBE0, 6 runs (124 atoms): 319 to 1,192 s each on 16 vCPUs (AMD EPYC, Intel Xeon).", "melt and quench of the insulator on the channel with PET-MAD, 10 runs (255 atoms): 1,071 to 1,576 s each on 16 vCPUs (AMD EPYC).", "r²SCAN relaxation of the stack in our DFT code, 10 runs (255 atoms): 406 to 662 s each on 16 vCPUs (AMD EPYC, Intel Xeon)."]}